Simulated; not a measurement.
{"step": "MoO2Cl* → MoOCl* + O*", "face": "tetragonal MoSi₂(112)", "about": "Part of a network of reactions for the thermal atomic layer deposition of MoSi2 on itself. The slab was cut from the crystal at rev-vdW-DF2's lattice (a = 3.215, c = 7.867 Å), and is 8.3 Å thick, with its lowest 57% of atoms held and Si outermost. In rev-vdW-DF2 it had the lowest surface energy of 19 endings of 9 low-index faces that aren't polar, each in its smallest cell, at chemical potentials midway between those of the film's equilibria with its two neighbouring solids. In rev-vdW-DF2's tests of this slab with Cl, CO and an adatom, a finer k-mesh than the energies' moved an energy of adsorption by up to 0.02 eV (1.8%), a wider cell (where the site was the same) by 0.03 eV (2.3%), and more held layers by 0.09 eV (7.4%), where the percentages are of those energies' mean size. Its outer atoms shift off their symmetric places, in patterns that lie within 0.02 eV a cell of one another. The film is taken to be this form of the crystal, though it may grow in another, or be amorphous.", "method": "Plane-wave PAW DFT in our DFT code. rev-vdW-DF2 made the structures and vibrations, from starts that learned potentials proposed, and r²SCAN+rVV10, optB88-vdW and RPBE are single points on those structures. optB88-vdW is close kin to rev-vdW-DF2, so their agreement shows little, and RPBE has no dispersion, so it binds large fragments too weakly. A star marks what is adsorbed. Each fragment is alone in its cell on a clean face, where a film that grows is crowded and rough. Energies are electronic, with no zero-point energy unless they say so. The slab is Mo24Si60, with its lowest 48 atoms held, in a cell of 1.24 nm² by 25 Å, with a dipole correction. Its k-mesh is 2×2 shifted for structures and 3×3 for energies, which are extrapolated from a Gaussian smearing of 0.2 eV. Each energy had a search for lower electronic states. rev-vdW-DF2's also tested for a magnet, and the other methods have spin only where it found one. Wavenumbers are with the slab held still, so by the reduced mass the stretch of a bond to one of its atoms is too low, by up to about half where that atom is much the lighter. Reactants and products are each at their lowest found, and apart, from runs that aren't among those timed here. Atoms count as bonded within 1.22 times the sum of their covalent radii plus 0.1 Å, and hollows of different stacking aren't told apart.", "search": "The learned potential PET-MAD began 18 scans and 40 guesses with the bonds half made, and refined the lowest, which it also tried at 24 other places. Another learned potential climbed from 32 copies of the lowest tops. DFT tried 3 of the lowest paths, and a lower one may exist. Moves between sites and conformers are taken to be faster than the step. One calculator jumped between all these structures, which is the likely cause of any warning on its trajectory's energy.", "known_errors": ["Against 15 barriers of small molecules on Ru, Rh, Ir and NiAl, derived from measurements (three are those of functionals that match molecular beams, one of them RPBE), the mean absolute error was 0.41 eV (46% of the mean size) in rev-vdW-DF2, 0.50 (55%) in r²SCAN+rVV10, 0.35 (39%) in optB88-vdW and 0.16 (18%) in RPBE. On average rev-vdW-DF2 put the 7 from the gas 0.56 eV (77%) too low, the 5 splittings on the surface 0.29 eV (31%) too low and the 3 recombinations 0.28 eV (22%) too high. In rev-vdW-DF2, 29 differences between them of over 0.2 eV (0.87 on average) were 58% off, and 86% had the right sign. So rev-vdW-DF2 missed our pass mark (0.2 eV and 25%, with differences under 50% off and 85% right in sign). RPBE met it. Trends between faces are barely tested. No measured case had a halogen, a precursor or a large ligand, or was on Mo or a silicide.", "In all 26 whole reactions that were checked against tabulated enthalpies (of metal halides, carbonyls and RuO₄), all four methods put the way from the gaseous precursor to the film too far uphill, by a mean 1.6 to 1.9 eV a molecule (47% to 57% of the mean size). Their spread doesn't show this error, and how it's shared among the steps is unknown.", "A random 162 steps were searched again on PET-MAD alone, about three times as hard and from another seed. In rev-vdW-DF2 its top was over 0.1 eV lower (about 14% of a typical barrier) in 24, and that much higher in 11. Only 10 of the lower ones were converged saddles that lead to the products, and those were at most 0.5 eV lower.", "As a test of the program alone, VASP made r²SCAN+rVV10 single points on the same structures for 1099 steps of smaller fragments without spin. Its barriers differed from our DFT code's by a mean 0.004 eV (0.6% of their mean size), and by at most 0.03."], "outcome": "The top is a saddle that was converged on DFT's forces, with a negative curvature along its mode. DFT relaxations from its two sides gave the structures before and after it. Those could stop at 0.05 eV/Å, so either may be a shelf and no true minimum.", "top_above_the_reactants_eV": {"rev-vdW-DF2": 0.87, "r²SCAN+rVV10": 1.06, "optB88-vdW": 0.85, "RPBE": 0.99, "range": "0.21 eV, 22% of their mean size (0.21 eV without RPBE)"}, "reaction_energy_eV": {"rev-vdW-DF2": -0.12, "r²SCAN+rVV10": -0.14, "optB88-vdW": -0.15, "RPBE": -0.04, "range": "0.11 eV, 98% of their mean size (0.03 eV without RPBE)", "signs": "agree"}, "rates": {"about": "By transition-state theory, at kT/h over the highest in free energy of the top and the two sides, with no tunnelling, diffusion or count of equivalent paths. Where two fragments meet, a constant is per site, and is to be multiplied by both coverages. The adsorbate's atoms vibrate harmonically on a rigid slab, with imaginary modes and those under 50 cm⁻¹ raised to that, which understates the entropy of what is loosely bound.", "°C": [200, 300, 400], "forward": {"rev-vdW-DF2_zero_point_change_to_the_top_eV": -0.02, "rev-vdW-DF2_prefactor_over_the_top_at_300_°C_per_s": "3.0e+12", "log10_rate_constant_per_s": {"rev-vdW-DF2": [3.4, 5.0, 6.1], "r²SCAN+rVV10": [1.4, 3.4, 4.7], "optB88-vdW": [3.6, 5.2, 6.3], "RPBE": [2.1, 4.0, 5.2], "range": [2.2, 1.8, 1.6], "range_without_RPBE": [2.2, 1.8, 1.6]}}, "backward": {"rev-vdW-DF2_zero_point_change_to_the_top_eV": -0.02, "rev-vdW-DF2_prefactor_over_the_top_at_300_°C_per_s": "4.2e+12", "log10_rate_constant_per_s": {"rev-vdW-DF2": [2.2, 4.1, 5.4], "r²SCAN+rVV10": [0.1, 2.3, 3.8], "optB88-vdW": [2.1, 4.0, 5.3], "RPBE": [1.8, 3.7, 5.0], "range": [2.1, 1.8, 1.6], "range_without_RPBE": [2.1, 1.8, 1.6]}}}, "in_rev-vdW-DF2": {"apart": {"MoO2Cl*": "Mo to 2 Mo and 5 Si; O to 1 Si (×2)", "MoOCl*": "Mo to 2 Mo and 5 Si; O to 1 Si", "O*": "O to 1 Mo and 2 Si"}, "along_the_path": {"before": {"eV_against_the_top_on_the_structures_mesh": -0.05, "parting_Mo1–O3_Å": 2.07, "bonded": "Mo to 2 Mo and 5 Si; O to 1 Mo and 1 Si; O to 1 Si"}, "top": {"eV_against_the_top_on_the_structures_mesh": 0.0, "parting_Mo1–O3_Å": 2.22, "bonded": "Mo to 2 Mo and 5 Si; O to 1 Mo and 2 Si; O to 1 Si"}, "after": {"eV_against_the_top_on_the_structures_mesh": -0.31, "parting_Mo1–O3_Å": 3.11, "bonded": "Mo to 2 Mo and 5 Si; O to 1 Mo and 2 Si; O to 1 Si"}}, "at_the_top": {"bonds_to_the_slab_Å": {"Mo1–Si(s)": [2.52, 2.65, 2.76, 2.78, 2.8], "Mo1–Mo(s)": [3.01, 3.38], "O3–Si(s)": [1.73, 2.15], "O3–Mo(s)": [2.2], "O4–Si(s)": [1.69]}, "own_bonds_Å": {"Mo1–Cl2": 2.32, "Mo1–O3": 2.22, "Mo1–O4": 1.96}, "bader_charge_e": -2.11, "bader_charges_e": {"Mo1": 1.11, "Cl2": -0.5, "O3": -1.43, "O4": -1.3}, "work_function_eV": {"clean": 4.58, "with_it": 5.18}, "d_band_centre_of_the_bonded_atoms_when_clean_eV": -0.28, "largest_move_of_a_slab_atom_Å": 0.61, "wavenumbers_cm-1": "43 68 108 122 173 198 247 343 382 469 536 600", "structure_Å": "Mo1 0.00 0.00 0.86; Cl2 -0.49 0.77 3.00; O3 0.79 2.04 0.49; O4 0.51 -1.76 1.57; Si(s) 0.11 -0.27 -1.77; Mo(s) 2.49 -1.05 -1.17; Mo(s) -0.68 2.14 -1.14; Si(s) -1.55 -1.85 -0.52; Si(s) 2.04 1.30 -0.46; Si(s) 0.92 -2.54 0.14; Si(s) -2.32 0.55 0.06; Si(s) 0.74 4.15 0.11"}}, "doubts": ["Some of these results are doubtful; see the notes after them."], "notes_on_the_results": {"doubts": ["MoO2Cl* moves distant atoms of the slab by up to 0.41 Å, so its energy may include a change of the face itself.", "On a rigid slab the saddle has no imaginary mode, so its lowest one is left out of the rates."]}, "run_times": ["a search for a fragment's poses with the learned potential PET-MAD (88 atoms): 703 s on 16 vCPUs (AMD EPYC).", "a search for a step's saddles with the learned potential PET-MAD (88 atoms): 1,077 s on 16 vCPUs (AMD EPYC).", "rev-vdW-DF2 search for a saddle and its ends in our DFT code, with the learned potential PET-MAD choosing the steps, 2 runs (88 atoms): 406 to 880 s each on 16 vCPUs (AMD EPYC).", "rev-vdW-DF2 relaxation of a slab in our DFT code (84 atoms): 23 s on 16 vCPUs (AMD EPYC).", "rev-vdW-DF2 single point on a slab in our DFT code, with a search for lower electronic states, 3 runs (84 to 88 atoms): 16 to 313 s each on 16 vCPUs (AMD EPYC).", "r²SCAN+rVV10 single point on a slab in our DFT code, with a search for lower electronic states, 2 runs (84 to 88 atoms): 92 to 150 s each on 16 vCPUs (AMD EPYC).", "optB88-vdW single point on a slab in our DFT code, with a search for lower electronic states, 2 runs (84 to 88 atoms): 29 to 56 s each on 16 vCPUs (AMD EPYC).", "RPBE single point on a slab in our DFT code, with a search for lower electronic states, 2 runs (84 to 88 atoms): 41 to 49 s each on 16 vCPUs (AMD EPYC).", "searches for saddles and their ends with a learned potential, and not DFT (88 atoms): 40 s on one shared H100.", "rev-vdW-DF2 force constants of an adsorbate by finite differences in our DFT code (88 atoms): 398 s on 16 vCPUs (AMD EPYC)."]}